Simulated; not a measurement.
{"formula": "K2VCl4F2", "space_group": "C2/m", "property": "relaxed structure and formation energy", "method": {"name": "r²SCAN+U (U = 1 eV on V)", "program": "dft", "known_error": "On oxides and halides with a U in our tests, it missed measured formation enthalpies by 0.03 eV per atom and volumes by 1% on average. Its competing phases and elements may have used any of our builds. Put on one zero, their energies agreed within 0.13 meV per atom in nine of ten, but about one magnetic run in fifty ended in another state."}, "notes": ["A learned potential took the relaxation's first steps, and DFT finished it. No distortion of lower symmetry was looked for, except any that an order of spins or orbitals brings, so the crystal may be unstable against one.", "The hull is built from a list of measured and predicted phases of these elements, in the same method. Most of those were relaxed by a learned potential and then loosely by DFT, which in a few left the potential's cell as it was.", "The energies of the metals with a U, and of O₂, F₂ and Cl₂, each have a shift that is fitted to measured formation enthalpies.", "In our tests on fluorides of Cr and Co, the method favoured the metal's higher valence by about 0.2 eV per metal atom, which bears on the energy above the hull.", "The formation energy is relative to bcc K, V's fitted energy, Cl₂'s fitted energy and F₂'s fitted energy.", "Its gap is called direct or indirect in the zone of the magnetic cell, which is twice as large as the crystal's primitive cell and folds its bands.", "In our tests on five chlorides and bromides, the gap in r²SCAN with a U was up to 1.5 eV too narrow. We have tested no fluoride, whose gap may be several eV too narrow.", "r²SCAN+U can choose the wrong magnetic order, or give one to a crystal that really has none.", "A U can give moments to a compound with one d electron that really has none, as it does the metal SrVO₃, and VO₂, whose ions really pair."], "caution": "Some of these results are doubtful; see the notes after them.", "structure": {"cell": {"a": 10.791, "b": 6.967, "c": 5.384, "beta": 98.48}, "sites": [["K", "4i", 0.3373, 0, 0.6901], ["V", "2a", 0, 0, 0], ["Cl", "8j", 0.1, 0.2426, 0.7973], ["F", "4i", 0.128, 0, 0.2493]], "relaxed_in": "r²SCAN+U (U = 1 eV on V)", "before_relaxation": {"source": "a calculated one from the Alexandria database", "space_group": "C2/m", "cell": {"a": 11.019, "b": 7.067, "c": 5.552, "beta": 99.33}, "sites": [["K", "4i", 0.3337, 0, 0.6945], ["V", "2a", 0, 0, 0], ["Cl", "8j", 0.0973, 0.2415, 0.8019], ["F", "4i", 0.13, 0, 0.2492]]}}, "values": {"formation_energy_eV_per_atom": -2.223, "energy_above_hull_meV_per_atom": 14, "band_gap_eV": 1.75, "gap_is_direct": true, "least_direct_gap_eV": 1.75, "density_g_per_cm3": 2.56, "volume_Å3_per_atom": 22.24, "magnetic_order": "antiferromagnetic", "kind_of_order_is_decided_in_this_method": true, "net_moment_μB_per_formula_unit": 0.0, "dimensions_of_bonding": 3, "is_polar": false, "nearest_neighbours_Å": {"V–F": 1.78, "V–Cl": 2.36, "K–F": 3.03}, "neighbours": {"K": "3 F (1 at 3.03 and 2 at 3.51 Å) and 8 Cl (2 at 3.19, 2 at 3.28 and 4 at 3.33 Å) [1 more F at 4.02 Å]", "V": "2 F at 1.78 Å (180° apart) and 4 Cl at 2.36 Å [VF₂Cl₄ octahedron]", "Cl": "1 V at 2.36 Å and 4 K (1 at 3.19, 1 at 3.28 and 2 at 3.33 Å)", "F": "1 V at 1.78 Å and 3 K (1 at 3.03 and 2 at 3.51 Å)"}, "lowest_mixture_of_other_formulas": [{"formula": "K2VCl6", "space_group": "I4/mmm", "share_of_atoms": 0.667, "formation_energy_eV_per_atom": -1.739, "structure_is_from": "the Materials Project"}, {"formula": "K2VF6", "space_group": "C2/m", "share_of_atoms": 0.333, "formation_energy_eV_per_atom": -3.171, "structure_is_from": "OQMD"}], "energy_above_that_mixture_meV_per_atom": -6}, "notes_on_the_results": {"notes": ["The lowest orders that were compared lie within 1 meV per magnetic atom of each other, so in this method the crystal would order only below about 10 K, if at all, unless other pairs of spins couple more strongly.", "The crystal lies 14 meV per atom above another structure of this formula, one from our own calculations in space group C2/m too but with its atoms arranged differently. That structure has a formation energy of −2.237 eV per atom and 23.2 Å³ per atom, and is listed with 9 atoms in its primitive cell. On its own mesh of k-points, that structure's gap is 1.6 eV in r²SCAN+U (a full calculation may find another magnetic order, and a gap that differs by about 1 eV).", "Occupations of the d shells' natural orbitals, out of 1 for each spin, with U = 1 eV on V: V, majority 0.99, 0.35, 0.34, 0.21 × 2 and minority 0.33, 0.30, 0.17 × 2, 0.10.", "The electrons with a U may settle in several states, and this is the lowest that a search found in this cell."]}, "run_times": {"relaxation_and_ground_state": ["The learned potential PET-OMat, first guess at the structure, which DFT may not use (9 atoms): 6 s on 4 vCPUs (AMD EPYC).", "r²SCAN+U single point, 12 runs: from 10 s (9 atoms, 50 k-points, light settings) to 25 s (18 atoms, 30 k-points, spin-polarised, light settings) on 4 vCPUs (Intel Xeon), summing to 3.4 min.", "r²SCAN+U single point, 5 runs (spin-polarised): from 8 s (18 atoms, 32 k-points, light settings) to 29 s (18 atoms, 126 k-points) on 16 vCPUs, summing to 78 s.", "r²SCAN+U search for the lowest filling of the orbitals, 2 runs (spin-polarised, light settings): 19 s (9 atoms, 12 k-points) and 21 s (18 atoms, 9 k-points) on 4 vCPUs (Intel Xeon).", "r²SCAN+U relaxation (9 atoms, 50 k-points, spin-polarised, 6 steps): 17 s on 16 vCPUs (Intel Xeon).", "r²SCAN+U single point with band energies, 3 runs (18 atoms, 126 k-points, spin-polarised): from 19 s (bands at 15 k-points) to 65 s (bands at 108 k-points) on 16 vCPUs (Intel Xeon), summing to 1.8 min.", "Together these used 71 vCPU-minutes."]}}